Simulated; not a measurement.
{"formula": "Pt9Ga3B4", "space_group": "P-62c", "property": "Bader charges", "method": {"name": "r²SCAN, with Bader's analysis of the density", "program": "our DFT code", "known_error": "In our tests on over 100 crystals, our DFT code's and VASP's mean charges of an element differed by 0.01 e in the median, and by about 0.3 e at most, in perchlorates, where our DFT code's match a calculation with all the electrons."}, "notes": ["Sites are numbered by element in the order of the structure's list, and are given only where an element's atoms differ by 0.05 e or more.", "A Bader charge is not an oxidation state: in a salt it's usually smaller, and in an alloy it also counts how the atoms share the space.", "Our own script averages the atoms' charges, and gives any maximum of the density on a bond between two like atoms of a non-metal or metalloid to those atoms.", "Electrons between the atoms, as in an electride, count as an atom's unless the density has a maximum there.", "The values leave out spin–orbit coupling."], "structure": {"cell": {"a": 8.729, "c": 6.54}, "sites": [["Pt", "6h", 0.1852, 0.0073, 0.25], ["Pt", "12i", 0.1847, 0.7252, 0.0223], ["Ga", "6h", 0.4929, 0.0574, 0.25], ["B", "2c", "1/3", "2/3", 0.25], ["B", "6g", 0.8199, 0, 0]], "relaxed_in": "r²SCAN", "starting_structure": "a measured one from the Crystallography Open Database"}, "values": {"mean_charges_e": {"Pt": -0.46, "Ga": 0.9, "B": 0.35}, "charges_of_unlike_sites_e": {"Pt1": -0.39, "Pt2": -0.49}, "mean_basin_volumes_Å3": {"Pt": 17.4, "Ga": 11.3, "B": 6.4}}, "ground_state": {"method": "r²SCAN", "program": "our DFT code", "energy_above_hull_meV_per_atom": 0, "magnetic_order": "none"}, "run_times": {"this_property": ["Our DFT code, r²SCAN single point with Bader charges (32 atoms, 288 k-points): 77 s on 16 vCPUs (AMD EPYC)."]}}